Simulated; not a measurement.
{"step": "Hf(cyclo[CCHCHCHCH])CpCl* → Hf(cyclo[CCHCHCHCH])(Cp)* + Cl*", "abbreviations": {"Cp": "cyclopentadienyl, C5H5"}, "face": "HfN(100)", "about": "Part of a network of reactions for the thermal atomic layer deposition of HfN on itself. The slab was cut from the crystal at rev-vdW-DF2's lattice (a = 4.529 Å), and is 6.9 Å thick, with its lowest 50% of atoms held and Hf and N outermost. In rev-vdW-DF2 it had the lowest surface energy of 6 endings with the film's own formula, of 6 low-index faces that aren't polar, each in its smallest cell. In rev-vdW-DF2's tests of this slab with Cl, CO and an adatom, a finer k-mesh than the energies' moved an energy of adsorption by up to 0.02 eV (1.1%), a wider cell (where the site was the same) by 0.01 eV (0.6%), and more held layers by 0.07 eV (3.0%), where the percentages are of those energies' mean size. Its low work function can bring the program's warning of density in the vacuum, but 7.5 Å more vacuum moved the energies of NH₃, NH₂ and Br by at most 0.001 eV (0.1% of their binding). Vibrations are taken on a rigid slab, so by the reduced mass the stretch of a bond to one of its N, other than H's, can be a quarter or more too low.", "method": "Plane-wave PAW DFT in our DFT code. rev-vdW-DF2 made the structures and vibrations, from starts that learned potentials proposed, and r²SCAN+rVV10, optB88-vdW and RPBE are single points on those structures. optB88-vdW is close kin to rev-vdW-DF2, so their agreement shows little, and RPBE has no dispersion, so it binds large fragments too weakly. A star marks what is adsorbed. Each fragment is alone in its cell on a clean face, where a film that grows is crowded and rough. Energies are electronic, with no zero-point energy unless they say so. The slab is Hf60N60, with its lowest 60 atoms held, in a cell of 1.54 nm² by 25 Å, with a dipole correction. Its k-mesh is 2×2 shifted for structures and 3×3 shifted for energies, which are extrapolated from a Gaussian smearing of 0.2 eV. Each energy had a search for lower electronic states. rev-vdW-DF2's also tested for a magnet, and the other methods have spin only where it found one. Wavenumbers are with the slab held still, so by the reduced mass the stretch of a bond to one of its atoms is too low, by up to about half where that atom is much the lighter. Reactants and products are each at their lowest found, and apart, from runs that aren't among those timed here. Atoms count as bonded within 1.22 times the sum of their covalent radii plus 0.1 Å, and hollows of different stacking aren't told apart.", "search": "The learned potential PET-MAD began 18 scans and 40 guesses with the bonds half made, and refined the lowest, which it also tried at 24 other places. Another learned potential climbed from 32 copies of the lowest tops. DFT tried 2 of the lowest paths, and a lower one may exist. Moves between sites and conformers are taken to be faster than the step. One calculator jumped between all these structures, which is the likely cause of any warning on its trajectory's energy.", "known_errors": ["Against 15 barriers of small molecules on Ru, Rh, Ir and NiAl, derived from measurements (three are those of functionals that match molecular beams, one of them RPBE), the mean absolute error was 0.41 eV (46% of the mean size) in rev-vdW-DF2, 0.50 (55%) in r²SCAN+rVV10, 0.35 (39%) in optB88-vdW and 0.16 (18%) in RPBE. On average rev-vdW-DF2 put the 7 from the gas 0.56 eV (77%) too low, the 5 splittings on the surface 0.29 eV (31%) too low and the 3 recombinations 0.28 eV (22%) too high. In rev-vdW-DF2, 29 differences between them of over 0.2 eV (0.87 on average) were 58% off, and 86% had the right sign. So rev-vdW-DF2 missed our pass mark (0.2 eV and 25%, with differences under 50% off and 85% right in sign). RPBE met it. Trends between faces are barely tested. No measured case had a halogen, a precursor or a large ligand, or was on Mo or a silicide.", "In all 26 whole reactions that were checked against tabulated enthalpies (of metal halides, carbonyls and RuO₄), all four methods put the way from the gaseous precursor to the film too far uphill, by a mean 1.6 to 1.9 eV a molecule (47% to 57% of the mean size). Their spread doesn't show this error, and how it's shared among the steps is unknown.", "A random 162 steps were searched again on PET-MAD alone, about three times as hard and from another seed. In rev-vdW-DF2 its top was over 0.1 eV lower (about 14% of a typical barrier) in 24, and that much higher in 11. Only 10 of the lower ones were converged saddles that lead to the products, and those were at most 0.5 eV lower.", "As a test of the program alone, VASP made r²SCAN+rVV10 single points on the same structures for 1099 steps of smaller fragments without spin. Its barriers differed from our DFT code's by a mean 0.004 eV (0.6% of their mean size), and by at most 0.03."], "outcome": "The top is a saddle that was converged on DFT's forces, with a negative curvature along its mode. DFT relaxations from its two sides gave the structures before and after it. Those could stop at 0.05 eV/Å, so either may be a shelf and no true minimum.", "top_above_the_reactants_eV": {"rev-vdW-DF2": 0.99, "r²SCAN+rVV10": 0.95, "optB88-vdW": 0.97, "RPBE": 0.81, "range": "0.18 eV, 19% of their mean size (0.04 eV without RPBE)"}, "reaction_energy_eV": {"rev-vdW-DF2": 0.4, "r²SCAN+rVV10": 0.25, "optB88-vdW": 0.32, "RPBE": 0.06, "range": "0.34 eV, 132% of their mean size (0.15 eV without RPBE)", "signs": "agree"}, "rates": {"about": "By transition-state theory, at kT/h over the highest in free energy of the top and the two sides, with no tunnelling, diffusion or count of equivalent paths. Where two fragments meet, a constant is per site, and is to be multiplied by both coverages. The adsorbate's atoms vibrate harmonically on a rigid slab, with imaginary modes and those under 50 cm⁻¹ raised to that, which understates the entropy of what is loosely bound.", "°C": [200, 300, 400], "forward": {"rev-vdW-DF2_zero_point_change_to_the_top_eV": 0.05, "rev-vdW-DF2_prefactor_over_the_top_at_300_°C_per_s": "1.6e+12", "log10_rate_constant_per_s": {"rev-vdW-DF2": [1.2, 3.1, 4.5], "r²SCAN+rVV10": [1.7, 3.5, 4.8], "optB88-vdW": [1.4, 3.2, 4.6], "RPBE": [3.1, 4.7, 5.8], "range": [1.9, 1.6, 1.3], "range_without_RPBE": [0.5, 0.4, 0.3]}}, "backward": {"rev-vdW-DF2_zero_point_change_to_the_top_eV": 0.06, "rev-vdW-DF2_prefactor_over_the_top_at_300_°C_per_s": "2.9e+11", "log10_rate_constant_per_s": {"rev-vdW-DF2": [4.6, 5.7, 6.6], "r²SCAN+rVV10": [3.4, 4.8, 5.7], "optB88-vdW": [3.8, 5.1, 6.0], "RPBE": [2.8, 4.3, 5.3], "range": [1.8, 1.4, 1.3], "range_without_RPBE": [1.2, 0.9, 0.9]}}}, "in_rev-vdW-DF2": {"apart": {"Hf(cyclo[CCHCHCHCH])CpCl*": "Hf to 4 Hf and 1 N; C to 1 Hf (×2); Cl to 1 Hf", "Hf(cyclo[CCHCHCHCH])(Cp)*": "Hf to 4 Hf and 1 N; C to 1 Hf (×2)", "Cl*": "Cl to 1 Hf"}, "along_the_path": {"before": {"eV_against_the_top_on_the_structures_mesh": -0.51, "parting_Hf1–Cl21_Å": 2.63, "bonded": "Hf to 4 Hf and 1 N; C to 1 Hf (×2); H to 1 Hf; Cl to 1 Hf"}, "top": {"eV_against_the_top_on_the_structures_mesh": 0.0, "parting_Hf1–Cl21_Å": 3.64, "bonded": "Hf to 4 Hf and 1 N; C to 1 Hf (×2); H to 1 Hf; Cl to 2 Hf"}, "after": {"eV_against_the_top_on_the_structures_mesh": -0.52, "parting_Hf1–Cl21_Å": 5.34, "bonded": "Hf to 4 Hf and 1 N; C to 1 Hf (×2); H to 1 Hf; Cl to 1 Hf"}}, "at_the_top": {"bonds_to_the_slab_Å": {"Hf1–N(s)": [2.28], "Hf1–Hf(s)": [3.17, 3.32, 3.41, 3.53], "C10–Hf(s)": [2.62], "H11–Hf(s)": [2.27], "C12–Hf(s)": [2.25], "Cl21–Hf(s)": [2.62, 3.16]}, "own_bonds_Å": {"Hf1–C2": 2.54, "Hf1–C4": 2.52, "C2–C4": 1.41, "Hf1–C6": 2.5, "C4–C6": 1.43, "Hf1–C8": 2.58, "C6–C8": 1.41, "Hf1–C10": 2.59, "C2–C10": 1.44, "C8–C10": 1.43, "Hf1–C12": 2.33, "Hf1–C13": 2.44, "C12–C13": 1.44, "Hf1–C15": 2.62, "C13–C15": 1.42, "Hf1–C17": 2.6, "C15–C17": 1.41, "Hf1–C19": 2.42, "C12–C19": 1.46, "C17–C19": 1.42}, "bader_charge_e": -1.04, "bader_charges_e": {"Hf1": 1.57, "C2": -0.16, "C4": -0.14, "C6": -0.15, "C8": -0.14, "C10": -0.32, "C12": -0.61, "C13": -0.19, "C15": -0.12, "C17": -0.14, "C19": -0.22, "Cl21": -0.75}, "work_function_eV": {"clean": 2.87, "with_it": 3.15}, "d_band_centre_of_the_bonded_atoms_when_clean_eV": 1.44, "largest_move_of_a_slab_atom_Å": 0.19, "wavenumbers_cm-1": "59i 55 59 69 83 103 110 134 149 158 205 215 228 234 263 284 311 339 583 587 592 644 734 738 770 795 809 819 823 829 838 845 871 888 897 983 995 999 1023 1039 1046 1053 1109 1110 1137 1228 1254 1331 1337 1357 1393 1402 1406 1423 2946 3096 3107 3122 3134 3137 3143 3151 3163", "structure_Å": "Hf1 0.00 0.00 2.42; C2 1.40 -1.92 3.33; H3 1.13 -2.96 3.16; C4 1.03 -1.11 4.43; H5 0.37 -1.41 5.24; C6 1.65 0.17 4.29; H7 1.55 1.02 4.96; C8 2.47 0.13 3.14; H9 3.10 0.94 2.78; C10 2.32 -1.15 2.53; H11 3.07 -1.61 1.88; C12 -2.11 0.99 2.24; C13 -1.48 1.72 3.31; H14 -1.11 2.74 3.25; C15 -1.37 0.90 4.46; H16 -0.92 1.18 5.41; C17 -1.90 -0.37 4.14; H18 -1.97 -1.23 4.81; C19 -2.36 -0.33 2.80; H20 -2.93 -1.13 2.32; Cl21 1.29 3.40 2.38; Hf(s) -1.84 1.40 0.04; Hf(s) -1.02 -1.78 0.00; Hf(s) 2.12 -0.95 -0.08; Hf(s) 1.34 2.23 0.03; N(s) 0.16 0.23 0.15; Hf(s) 0.55 5.25 -0.08"}}, "notes": ["Whatever has over nine atoms other than H is in a wider cell than the rest. Each energy is taken against its own cell's clean slab."], "run_times": ["a search for a fragment's poses with the learned potential PET-MAD (141 atoms): 1,433 s on 16 vCPUs (AMD EPYC).", "a search for a step's saddles with the learned potential PET-MAD (141 atoms): 1,684 s on 16 vCPUs (Intel Xeon).", "rev-vdW-DF2 search for a saddle and its ends in our DFT code, with the learned potential PET-MAD choosing the steps, 2 runs (141 atoms): 1,640 to 3,797 s each on 16 vCPUs (AMD EPYC).", "rev-vdW-DF2 relaxation of a slab in our DFT code (120 atoms): 125 s on 16 vCPUs (AMD EPYC).", "a run of our DFT code that needed more memory (120 atoms): 1,107 s on 16 vCPUs (Intel Xeon).", "rev-vdW-DF2 single point on a slab in our DFT code, with a search for lower electronic states, 2 runs (120 to 141 atoms): 928 to 1,218 s each on 32 vCPUs (AMD EPYC).", "r²SCAN+rVV10 single point on a slab in our DFT code, with a search for lower electronic states, 2 runs (120 to 141 atoms): 819 to 899 s each on 16 vCPUs (Intel Xeon).", "optB88-vdW single point on a slab in our DFT code, with a search for lower electronic states, 2 runs (120 to 141 atoms): 219 to 248 s each on 16 vCPUs (AMD EPYC).", "RPBE single point on a slab in our DFT code, with a search for lower electronic states, 2 runs (120 to 141 atoms): 162 to 166 s each on 16 vCPUs (AMD EPYC).", "rev-vdW-DF2 single point on a slab in our DFT code, with a search for lower electronic states (120 atoms): 70 s on 16 vCPUs (AMD EPYC).", "searches for saddles and their ends with a learned potential, and not DFT (141 atoms): 19 s on one shared H100.", "rev-vdW-DF2 force constants of an adsorbate by finite differences in our DFT code, 4 runs (141 atoms): 3,031 to 4,420 s each on 16 vCPUs (AMD EPYC, Intel Xeon)."]}